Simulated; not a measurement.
{"material": "amorphous Ta₅₃Si₂₁Al₁₃Ti₁₃ oxide", "nominal_atomic_percent": {"Al": 4.06, "O": 68.75, "Si": 6.56, "Ta": 16.56, "Ti": 4.06}, "how_its_cells_were_made": "The learned potential PET-MAD-S 1.6 cooled 6 melts of about 97 atoms (starting temperature 3800 to 4500 K) at 84 to 98 K/ps, with its pressure corrected to DFT's, to 45% of their starting temperature, and then to 300 K in a few ps. VASP, in r²SCAN+rVV10 without spin, then relaxed each glass's atoms and volume at 0 K. Springs kept the hot anions from pairing. So fast a quench leaves more disorder than a real glass has, and the composition may really crystallise or unmix.", "cells": 6, "density": {"method": "The volume that VASP's r²SCAN+rVV10 gave after the learned potential's quench.", "known_error": "It was 4% from the measured density (root mean square) in 45 oxide glasses and dense films.", "g_per_cm3": 5.63}, "thermal_conductivity": {"method": "Calculated by the harmonic theory of Allen and Feldman, in r²SCAN+rVV10 without spin, by our plane-wave PAW DFT code. That relaxed each cell's atoms again at its volume, to 0.003 eV/Å, and found its force constants by perturbation theory, at 500 eV and Γ. They were interpolated to 4×4×4 wavevectors, with the long-ranged forces of the Born charges. A mode's diffusivity sums its couplings to the others by the heat flux, and we gave that sum's delta function a Gaussian's standard deviation of 1.2 to 1.3 meV, which is four spacings of the lower half of the modes. The modes have Bose–Einstein statistics, and the structure is frozen at every temperature. Anharmonicity, the long free paths of sound waves, any electrons' heat and a film's interfaces are left out.", "known_error": "It usually reads low, and it failed its check on films. For about 55 bulk oxide glasses at room temperature, it gave a median 0.8 of the measured value, and 0.65 to 1.1 for eight in ten. About a quarter of those were measured as diffusivities, which we multiplied by our own heat capacities. For 19 oxide and nitride films the median was 0.8 too, but that range was 0.5 to 1.6, and it predicted the changes between one laboratory's films no better than assuming none. In–Zn and In–Ga–Zn oxides read 0.45 to 0.75, and no oxide of Hf or Zr could be checked. Other temperatures are nearly unchecked, and the cold values can be much lower still, as Si₃N₄'s was at 100 K.", "numerical_tests": "In tests on three to fourteen oxide cells each, other k-points, a higher cutoff or HSE06 moved the value at 300 K by under 2%. Twice the atoms moved Al₂O₃'s by 2%, and SiO₂'s by −1 ± 8%. VASP's force constants, with our own sum, agreed within 3% in two cells.", "cautions": ["Some of these results are doubtful; see the notes after them."], "at_300_k_w_per_m_k": 0.686, "its_standard_error_over_the_cells": 0.02, "by_cell_at_300_k_w_per_m_k": {"1": 0.692, "2": 0.661, "3": 0.666, "4": 0.777, "5": 0.692, "6": 0.629}, "thermal_diffusivity_at_300_k_mm2_per_s": 0.322, "by_temperature_w_per_m_k": {"100 K": 0.346, "150 K": 0.471, "200 K": 0.563, "250 K": 0.633, "300 K": 0.686, "400 K": 0.759, "500 K": 0.804, "600 K": 0.833}, "notes_on_the_results": {"cautions": ["In cells 3 and 6, some interpolated modes away from Γ are imaginary, and are left out."]}}, "minimum_thermal_conductivity": {"method": "Cahill and Pohl's formula, for comparison, with the speeds of sound from Voigt's averages of VASP's r²SCAN+rVV10 elastic constants. For those a learned potential proposed how the ions follow a strain.", "known_error": "For about 75 oxides and nitrides, the value at 300 K was a median 1.0 times the measured one, and 0.7 to 1.6 for eight in ten. Such cells' Young's moduli average about a fifth under the measured ones, so the speeds are probably a tenth low.", "longitudinal_and_transverse_speeds_km_per_s": [4.5, 2.53], "at_300_k_w_per_m_k": 0.86, "at_high_temperature_w_per_m_k": 0.94}, "thermodynamics": {"method": "Our harmonic sums over the same r²SCAN+rVV10 modes of our DFT code, at constant volume.", "known_error": "They weren't checked against measurements. They leave out anharmonicity, expansion, the glass transition and the configurational entropy.", "heat_capacity_j_per_g_k": {"100 K": 0.152, "150 K": 0.229, "200 K": 0.291, "250 K": 0.34, "300 K": 0.378, "400 K": 0.431, "500 K": 0.464, "600 K": 0.485}, "vibrational_entropy_at_300_k_j_per_k_and_mole_of_atoms": 18.0, "zero_point_energy_mev_per_atom": 81.0}, "vibrations": {"method": "Our sums over the same harmonic r²SCAN+rVV10 modes and Allen–Feldman diffusivities of our DFT code, with the cells pooled. A participation ratio is 1 where all atoms share a mode's energy equally.", "known_error": "They weren't checked against measurements. In four cells of various glasses, VASP's wavenumbers agreed within about 5 cm⁻¹ (root mean square). So small a cell describes the lowest band poorly, and overstates a localised mode's participation ratio.", "columns": ["per cent of the modes", "their mean diffusivity in mm²/s", "per cent of the conductivity at 300 K", "their mean participation ratio at Γ", "per cent of the infrared intensity at Γ, by the Born charges of every cell"], "by_wavenumber_per_cm": {"0 to 100": [8.9, 0.572, 22.6, 0.23, 0.5], "100 to 200": [14.9, 0.361, 23.1, 0.37, 2.4], "200 to 300": [15.7, 0.321, 20.0, 0.41, 7.7], "300 to 400": [14.1, 0.279, 14.1, 0.38, 11.2], "400 to 500": [10.6, 0.197, 6.5, 0.29, 10.2], "500 to 600": [8.3, 0.169, 3.6, 0.21, 13.4], "600 to 700": [8.0, 0.219, 3.7, 0.21, 17.4], "700 to 800": [5.5, 0.3, 2.8, 0.2, 12.0], "800 to 900": [4.9, 0.281, 1.8, 0.19, 11.4], "900 to 1000": [4.8, 0.276, 1.3, 0.15, 7.7], "1000 to 1100": [3.4, 0.19, 0.5, 0.1, 4.8], "1100 to 1200": [0.8, 0.081, 0.0, 0.05, 1.3], "1200 to 1300": [0.1, 0.015, 0.0, 0.02, 0.1]}}, "dielectric_response": {"method": "Perturbation theory in r²SCAN+rVV10 by our DFT code, on a shifted 2×2×2 mesh, with the ions' part from the harmonic modes at Γ. One soft mode can dominate that part in a cell, so these are medians over every cell.", "known_error": "These weren't themselves checked against measurements. In 356 oxide cells both constants were a median 2% above those of a method in VASP, whose static constant erred by about 25% against measured oxides. That one was 1.6 to 1.8 times too high for five of nine films with much La or Zr, and only 0.4 to 0.6 of the four highest measured constants, those of Nb₂O₅, SrTa₂O₆, LaLuO₃ and a bismuth borate.", "electronic_dielectric_constant": 3.67, "static_dielectric_constant": 12.3, "mean_born_charges_e": {"Al": 3.25, "O": -2.21, "Si": 3.82, "Ta": 5.71, "Ti": 4.52}}, "run_times": ["r²SCAN+rVV10 relaxation, perturbation theory with a field and Allen–Feldman sums in our DFT code, 6 runs (96 to 99 atoms): 467 to 519 s each on 16 vCPUs (AMD EPYC)."]}